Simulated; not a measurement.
{"material": "amorphous Sb₂₂As₁₄Se₆₄", "nominal_atomic_percent": {"As": 14.0, "Sb": 22.0, "Se": 64.0}, "how_its_cells_were_made": "A learned potential (a NEP) cooled 6 melts of about 100 atoms (starting temperature 1200 K) at 0.7 K/ps, under 0.3 GPa, and another, PET-MAD, annealed them. VASP, in r²SCAN+rVV10 without spin, then relaxed each glass's atoms and volume at 0 K. The melts were cooled under a load, which was chosen to bring six trial glasses near their measured densities. So fast a quench leaves more disorder than a real glass has, and the composition may really crystallise or unmix.", "cell": "Number 6 of 6. One cell's values scatter about the glass's.", "atoms_in_the_cell": {"As": 14, "Sb": 22, "Se": 64}, "structure": {"method": "A learned potential's quench, last relaxed in r²SCAN+rVV10 by our DFT code.", "cubic_cell_side_angstrom": 14.408, "positions_angstrom": {"As": [[8.4, 1.64, 0.59], [6.55, 4.55, 11.81], [1.58, 10.59, 5.11], [9.42, 7.95, 8.37], [8.85, 9.55, 0.73], [8.45, 10.61, 5.09], [9.01, 5.03, 13.92], [12.5, 9.99, 12.45], [13.35, 12.02, 9.84], [2.28, 10.91, 0.13], [4.34, 9.66, 11.61], [3.98, 3.41, 8.66], [13.52, 7.1, 2.5], [6.97, 13.35, 7.21]], "Sb": [[1.69, 13.93, 3.84], [5.78, 2.46, 5.89], [0.61, 4.83, 5.24], [4.63, 6.77, 6.16], [8.9, 9.17, 11.32], [8.11, 6.16, 5.13], [6.52, 0.84, 10.59], [12.41, 9.69, 4.81], [13.94, 6.35, 13.49], [5.35, 14.24, 1.98], [6.27, 9.61, 8.32], [1.92, 12.74, 7.88], [12.55, 7.14, 10.04], [1.1, 5.23, 10.3], [10.4, 12.85, 1.58], [5.41, 12.52, 12.73], [13.18, 13.38, 13.18], [10.94, 2.05, 4.19], [11.36, 4.52, 7.31], [1.46, 2.15, 12.19], [12.45, 0.7, 7.91], [3.73, 7.63, 0.38]], "Se": [[7.29, 11.0, 10.42], [12.67, 5.28, 1.17], [13.21, 11.14, 0.1], [3.67, 1.21, 3.4], [1.99, 7.31, 6.12], [7.54, 14.0, 12.62], [3.83, 4.52, 3.02], [0.98, 2.66, 9.7], [1.81, 8.43, 4.06], [13.35, 1.55, 1.74], [2.11, 4.6, 12.75], [2.3, 10.93, 12.09], [6.34, 3.78, 8.12], [3.38, 5.71, 9.16], [9.01, 3.82, 5.69], [12.52, 14.39, 3.34], [0.38, 0.18, 0.55], [13.02, 2.75, 5.7], [3.42, 3.49, 6.27], [10.31, 0.18, 6.09], [6.98, 7.21, 8.68], [3.77, 13.83, 14.35], [9.99, 5.8, 9.37], [8.53, 6.44, 2.55], [3.94, 7.36, 12.2], [7.14, 12.68, 4.91], [11.8, 9.31, 9.02], [4.47, 13.66, 10.56], [12.93, 6.23, 4.65], [4.52, 10.09, 0.63], [1.08, 0.19, 6.27], [8.46, 0.94, 7.33], [8.83, 0.32, 2.59], [11.7, 8.71, 2.53], [0.59, 13.85, 9.86], [3.32, 11.94, 4.16], [11.72, 7.87, 13.26], [1.5, 4.79, 2.73], [8.61, 10.72, 7.47], [13.83, 5.72, 8.16], [12.78, 4.58, 11.84], [4.96, 0.27, 7.07], [14.32, 11.08, 7.82], [11.32, 13.23, 9.37], [7.48, 8.59, 13.42], [0.64, 7.77, 10.95], [13.39, 2.58, 12.95], [6.16, 2.22, 1.32], [9.69, 3.55, 1.29], [10.08, 7.61, 6.01], [8.73, 3.48, 12.06], [5.23, 9.31, 5.85], [7.93, 11.74, 1.07], [3.79, 9.51, 9.27], [10.66, 11.63, 4.72], [4.77, 6.61, 3.52], [11.14, 2.59, 9.06], [14.19, 11.34, 3.71], [10.31, 11.04, 12.45], [5.05, 2.63, 11.78], [1.32, 8.67, 0.51], [10.93, 14.36, 13.87], [6.6, 5.13, 14.17], [7.4, 8.53, 2.4]]}}, "density": {"method": "The volume that VASP's r²SCAN+rVV10 gave after the learned potential's quench.", "known_error": "It was about 4% under the measured density in 32 chalcogenide glasses and films.", "g_per_cm3": 4.88}, "thermal_conductivity": {"method": "Calculated by the harmonic theory of Allen and Feldman, in r²SCAN+rVV10 without spin, by our plane-wave PAW DFT code. That relaxed the cell's atoms again at its volume, to 0.003 eV/Å, and found its force constants by perturbation theory, at 300 eV and Γ. They were interpolated to 4×4×4 wavevectors. The long-ranged forces of the Born charges are left out in this cell, where the filled and empty levels at that k-point, which may be a defect's, lie within 0.5 eV, and the levels there are smeared by 0.05 eV. A mode's diffusivity sums its couplings to the others by the heat flux, and we gave that sum's delta function a Gaussian's standard deviation of 0.34 meV, which is four spacings of the lower half of the modes. The modes have Bose–Einstein statistics, and the structure is frozen at every temperature. Anharmonicity, the long free paths of sound waves, any electrons' heat and a film's interfaces are left out.", "known_error": "It usually reads low, and it failed its check on changes. For about 35 chalcogenide glasses and films at room temperature, it gave a median of about 0.75 of the measured value, and 0.6 to 1.15 for eight in ten. Most bulk selenides read about 0.7, as did Ge₂Sb₂Te₅, the best-measured film, while one laboratory's films and two Te-rich glasses mostly read high. It followed the changes among bulk Ge–Ga–Se glasses, but among like tellurides it did worse than assuming none. Other temperatures are unchecked, and many such glasses soften or crystallise below 600 K.", "at_300_k_w_per_m_k": 0.15, "along_x_y_and_z_at_300_k_w_per_m_k": [0.132, 0.173, 0.146], "by_temperature_w_per_m_k": {"100 K": 0.138, "150 K": 0.145, "200 K": 0.148, "250 K": 0.149, "300 K": 0.15, "400 K": 0.151, "500 K": 0.151, "600 K": 0.151}}, "run_times": ["r²SCAN+rVV10 relaxation, perturbation theory and Allen–Feldman sums in our DFT code (100 atoms): 977 s on 16 vCPUs (AMD EPYC)."]}